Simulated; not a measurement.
{"formula": "YS2", "space_group": "C2/m", "property": "phonon spectrum", "method": {"name": "harmonic phonons by finite displacements in r²SCAN", "program": "The DFT code for the forces and phonopy 4.13 for the interpolation, with our own scripts for the force constants and sums", "known_error": "In our tests of r²SCAN on insulators without moments, the highest optical frequency at Γ, without any longitudinal shift, was typically 1.3% from the measured one (91 crystals) and the entropy at 298 K 1.2% (62), with nine in ten within about 6 and 4%, but one soft polar mode was 30% too low."}, "notes": ["The force constants are from frozen waves at 14 distinct wavevectors, on a superlattice that is at least 16 Å across.", "The LO–TO splitting is from Born charges and ε∞ found by perturbation theory with r²SCAN.", "The sums over the modes are given whether or not the crystal survives to each temperature, and leave out anharmonicity and thermal expansion.", "An instability between the calculated wavevectors could be missed, as could a weak one to a uniform strain.", "The Debye temperature is that of a Debye spectrum with the same mean frequency, and can lie far from the usual one, which rests on the sound waves.", "The dispersion's lines are in the reciprocal axes of the conventional cell, and run from Γ up to the wave that doubles the primitive cell. A point with * is interpolated, which is least sure for the lowest branches, and can make a real mode imaginary. At ζ = 0 the longitudinal modes have their shift for that direction.", "Wavevectors q are in the reciprocal axes of the conventional cell.", "The remaining notes are on the crystal's structure and ground state.", "The gap in r²SCAN is typically 20 to 30% too narrow, by our tests."], "structure": {"cell": {"a": 8.836, "b": 4.281, "c": 7.324, "beta": 95.53}, "sites": [["Y", "4i", 0.1779, 0, 0.2216], ["S", "4i", 0.1365, 0, 0.8466], ["S", "4i", 0.3925, 0, 0.5449]], "relaxed_in": "r²SCAN", "starting_structure": "a calculated one from the Open Quantum Materials Database"}, "values": {"has_imaginary_modes": false, "highest_frequency_cm-1": 517, "optical_frequencies_at_gamma_cm-1": [88, 109, 184, 185, 198, 219, 221, 224, 233, 250, 256, 256, 260, 279, 517], "frequencies_at_zone_boundary_cm-1": {"q = (0, 0, 1/2)": [64, 64, 75, 76, 112, 122, 186, 201, 212, 224, 234, 246, 253, 261, 271, 277, 311, 517], "q = (1, 0, 0)": [70, 98, 100, 126, 173, 180, 193, 198, 202, 212, 226, 233, 243, 249, 265, 289, 305, 499], "q = (1/2, 1/2, 1/2)": [78, 95, 102, 116, 150, 166, 190, 203, 214, 226, 231, 243, 248, 251, 257, 281, 282, 507], "q = (1, 0, 1/2)": [79, 97, 110, 110, 151, 175, 186, 200, 220, 225, 227, 231, 248, 249, 266, 288, 300, 498], "q = (1/2, 1/2, 0)": [85, 105, 115, 124, 151, 176, 179, 181, 210, 212, 226, 249, 254, 258, 265, 279, 282, 507]}, "dispersion_cm-1": {"(ζ, 0, 0)": {"ζ = 0": [0, 0, 0, 88, 109, 185, 188, 198, 219, 223, 224, 233, 250, 256, 260, 279, 324, 517], "ζ = 1/4*": [27, 34, 61, 89, 119, 176, 197, 197, 215, 221, 222, 236, 249, 250, 259, 285, 322, 515], "ζ = 1/2": [49, 64, 93, 114, 138, 166, 197, 199, 212, 214, 226, 228, 250, 250, 257, 291, 316, 509], "ζ = 3/4*": [64, 88, 96, 134, 160, 170, 195, 198, 205, 211, 228, 231, 246, 250, 262, 290, 309, 502], "ζ = 1": [70, 98, 100, 126, 173, 180, 193, 198, 202, 212, 226, 233, 243, 249, 265, 289, 305, 499]}, "(0, ζ, 0)": {"ζ = 0": [0, 0, 0, 88, 109, 184, 185, 200, 219, 221, 233, 250, 256, 256, 260, 279, 306, 517], "ζ = 1/4*": [54, 60, 92, 111, 122, 165, 177, 197, 206, 220, 236, 247, 257, 262, 267, 276, 294, 514], "ζ = 1/2": [93, 107, 112, 141, 147, 158, 174, 185, 209, 217, 233, 235, 260, 262, 269, 275, 281, 507], "ζ = 3/4*": [97, 102, 124, 138, 161, 167, 172, 192, 206, 219, 229, 232, 243, 259, 266, 285, 294, 501], "ζ = 1": [70, 98, 100, 126, 173, 180, 193, 198, 202, 212, 226, 233, 243, 249, 265, 289, 305, 499]}, "(0, 0, ζ)": {"ζ = 0": [0, 0, 0, 88, 109, 185, 185, 198, 219, 224, 233, 242, 250, 256, 260, 279, 315, 517], "ζ = 1/8*": [18, 21, 31, 86, 107, 179, 185, 198, 218, 224, 233, 244, 250, 258, 260, 278, 314, 517], "ζ = 1/4*": [36, 40, 61, 82, 100, 162, 185, 200, 215, 225, 234, 246, 251, 259, 264, 277, 313, 517], "ζ = 3/8*": [51, 59, 74, 88, 92, 142, 186, 201, 213, 224, 234, 246, 252, 261, 269, 277, 311, 517], "ζ = 1/2": [64, 64, 75, 76, 112, 122, 186, 201, 212, 224, 234, 246, 253, 261, 271, 277, 311, 517]}}, "density_of_states": {"bin_width_cm-1": 40, "percent_of_modes": [0, 5, 15, 9, 15, 21, 20, 10, 0, 0, 0, 0, 6]}, "mean_frequency_cm-1": 212, "mean_frequency_by_element_cm-1": {"Y": 149, "S": 244}, "debye_temperature_of_the_mean_frequency_K": 407, "widest_gap_cm-1": 173, "branch_groups": [{"branches": 17, "range_cm-1": [0, 325], "kinetic_energy_percent": {"S": 65, "Y": 35}}, {"branches": 1, "range_cm-1": [498, 517], "kinetic_energy_percent": {"S": 100}}], "zero_point_energy_meV_per_atom": 39.4, "vibrational_free_energy_meV_per_atom": {"50 K": 39, "100 K": 37, "200 K": 22, "298 K": -3, "600 K": -120, "1000 K": -334}, "vibrational_entropy_J_per_K_mol_atoms": {"50 K": 2.1, "100 K": 8.0, "200 K": 19.8, "298 K": 28.4, "600 K": 44.9, "1000 K": 57.4}, "isochoric_heat_capacity_J_per_K_mol_atoms": {"50 K": 4.7, "100 K": 12.9, "200 K": 20.3, "298 K": 22.6, "600 K": 24.3, "1000 K": 24.7}, "isochoric_specific_heat_at_298_K_J_per_g_K": 0.443, "mean_on_site_force_constant_N_per_m": {"Y": 137, "S": 130}, "rms_displacement_along_one_axis_at_298_K_Å": {"Y": 0.085, "S": 0.09}, "rms_displacement_along_one_axis_at_0_K_Å": {"Y": 0.04, "S": 0.051}, "rms_displacement_by_axis_at_298_K_Å": {"Y": {"a": 0.082, "b": 0.088, "c": 0.085}, "S": {"a": 0.079, "b": 0.098, "c": 0.09}}}, "ground_state": {"method": "r²SCAN", "program": "dft", "energy_above_hull_meV_per_atom": 3, "magnetic_order": "none"}, "notes_on_the_results": {"notes": ["The optical frequencies at Γ are without the shift of the longitudinal modes, which takes none above the highest.", "The zone's boundary is listed only where a wave doubles the cell. The softest mode there has 71% of its kinetic energy on Y and 29% on S, and moves the atoms mostly along b. Y moves furthest."]}, "run_times": {"this_property": ["r²SCAN single point, 13 runs (6 atoms, 256 k-points): 12 to 23 s each on 4 vCPUs (AMD EPYC), summing to 4.2 min.", "r²SCAN single point, 94 runs: from 10 s (12 atoms, 128 k-points) to 29 s (24 atoms, 64 k-points) on 16 vCPUs (AMD EPYC), summing to 28 min.", "r²SCAN DFPT permittivity and Born charges with their ground state (6 atoms, 108 k-points, further k-points of its own for the field's response): 7 s on 4 vCPUs (AMD EPYC 9R05).", "phonopy, phonon spectrum and thermal properties from given force constants (6 atoms): 3 s on 4 vCPUs (AMD EPYC).", "phonopy, phonon density of states from given force constants (6 atoms): 2 s on 4 vCPUs (AMD EPYC).", "phonopy, phonon dispersion from given force constants (6 atoms): 2 s on 4 vCPUs (AMD EPYC).", "Together these used 7.9 vCPU-hours."]}}